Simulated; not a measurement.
{"formula": "MgPd4Cu3", "space_group": "P4/mmm", "property": "surface energy and work function", "of": {"face": "(0 0 1)", "terminations": ["2 Pd, with 2 Cu at 1.47 Å beneath it as cut", "MgCu, with 2 Pd at 1.55 Å beneath it as cut"]}, "method": {"name": "r²SCAN on a slab", "program": "dft", "known_error": "In our r²SCAN tests, work functions were 0.2 eV too low on average and up to 0.7 (37 faces of 16 crystals), and five elements' mean surface energies within 21% of measurement; compounds' are untested."}, "notes": ["The surface stress is rough: in our test on one face of a metal, it went from 0.8 to 1.9 N/m with the mesh and the thickness.", "The slab's two sides differ, so its energy and stress are their means, and any pair of numbers is in the order of the terminations.", "The slab is bare and stoichiometric. A learned potential (PET-OMat) chose its cut and starting positions, from which r²SCAN relaxed it, with its middle held. A reconstruction may have been missed, and no other thickness was tried."], "values": {"mean_surface_energy_J_per_m2": 1.74, "work_function_eV": [4.61, 3.4], "mean_tensile_surface_stress_averaged_over_directions_N_per_m": 1.3, "outer_atoms_move_out_from_slab_middle_A": [{"Pd": -0.09}, {"Mg": 0.01, "Cu": -0.18}]}, "structure": {"cell": {"a": 4.26, "c": 6.037}, "sites": [["Mg", "1a", 0, 0, 0], ["Pd", "4i", 0, 0.5, 0.256], ["Cu", "1b", 0, 0, 0.5], ["Cu", "1c", 0.5, 0.5, 0], ["Cu", "1d", 0.5, 0.5, 0.5]], "relaxed_in": "r²SCAN", "starting_structure": "a calculated one from the Alexandria database", "slab": {"atoms": 24, "thickness_A": 18.1, "surface_cell": {"a": 4.26, "b": 4.26, "gamma": 90.0}}}, "ground_state": {"method": "r²SCAN", "program": "dft", "energy_above_hull_meV_per_atom": 2, "magnetic_order": "none"}, "notes_on_the_results": {"notes": ["The cut breaks 22.0 Mg–Pd (2.63 Å), 22.0 Pd–Cu (2.63 Å), 11.0 Pd–Pd (3.09 Å), 5.5 Cu–Cu (3.02 Å) and 5.5 Mg–Cu (3.02 Å) bonds per nm², for the two new faces together.", "Another cut of this face gives 1.85 J/m², as the mean of its two sides."]}, "run_times": {"this_property": ["The learned potential PET-OMat, first guess at the structure, which DFT may not use (8 atoms): 7 s on 4 vCPUs (AMD EPYC).", "The learned potential PET-OMat, screening and relaxations of candidate slabs, 3 runs (at most 112 atoms): from 58 s (1 face) to 3.2 min (13 faces) on 16 vCPUs (AMD EPYC), summing to 5.2 min.", "r²SCAN relaxation in a fixed cell, 6 runs (cell with vacuum): from 15 s (24 atoms, 81 k-points, 4 steps) to 55 s (48 atoms, 25 k-points, 4 steps) on 16 vCPUs (AMD EPYC), summing to 2.4 min.", "r²SCAN single point, 7 runs: from 18 s (24 atoms, 169 k-points, cell with vacuum) to 69 s (48 atoms, 56 k-points, cell with vacuum) on 16 vCPUs, summing to 4.2 min.", "r²SCAN single point, 3 runs (8 atoms): from 12 s (1,859 k-points) to 34 s (1,976 k-points) on 4 vCPUs (AMD EPYC), summing to 67 s.", "Together these used 3.2 vCPU-hours.", "These runs were for 6 cuts of its faces together."]}}